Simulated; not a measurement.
{"formula": "DyErCu2O2Se2", "space_group": "P4mm", "property": "refractive index and optical absorption", "method": {"name": "r²SCAN by independent particles, moved to HSE06's gap, without excitons, local fields, phonons or spin–orbit coupling", "program": "our DFT code", "known_error": "We have no test with 4f electrons held in the core, and in our tests on 54 other crystals with direct gaps over 1.2 eV, it missed the refractive index measured below the gap by 3% on average."}, "notes": ["The 4f electrons of Dy and Er are held in the core, so every transition from or to them is missing, and the real crystal can absorb light below these onsets.", "The onsets share the error of HSE06's gap. In our tests on 80 compounds of Cu or Ag, HSE06 missed the measured gap by 0.35 eV on average, and was usually too narrow.", "The remaining notes are on the crystal's structure and ground state.", "Dy and Er are calculated as trivalent, with their 4f electrons held in the core, so those moments and levels are left out. Their PAW files are pslibrary's, regenerated with an added f projector that was set by agreement with VASP.", "r²SCAN puts Cu's and Ag's filled d levels too high, so such a compound's gap is typically 0.6 to 1.1 eV too narrow, and can close."], "values": {"refractive_index_at_long_wavelengths": 2.59, "electronic_permittivity": 6.7, "refractive_index_at_589_nm": 2.77, "refractive_index_at_589_nm_by_polarisation": {"across c": 2.82, "along c": 2.68}, "birefringence_at_long_wavelengths": 0.081, "birefringence_at_589_nm": 0.139, "abbe_number": null, "onset_of_direct_absorption_at_1_per_μm_eV": 2.42, "onset_above_band_gap_eV": 0.05, "onset_of_direct_absorption_at_10_per_μm_eV": 3.53, "direct_absorption_at_589_nm_per_μm": 0, "efficiency_of_an_ideal_solar_cell_0.5_μm_thick_by_direct_absorption_percent": 13.3}, "structure": {"cell": {"a": 3.844, "c": 8.725}, "sites": [["Dy", "1a", 0, 0, 0], ["Er", "1b", 0.5, 0.5, 0.2543], ["Cu", "2c", 0.5, 0, 0.6276], ["O", "2c", 0.5, 0, 0.13], ["Se", "1a", 0, 0, 0.4446], ["Se", "1b", 0.5, 0.5, 0.8117]], "relaxed_in": "r²SCAN", "starting_structure": "a calculated one from the Open Quantum Materials Database"}, "ground_state": {"method": "r²SCAN", "program": "our DFT code", "energy_above_hull_meV_per_atom": 14, "magnetic_order_without_4f_moments": "none"}, "notes_on_the_results": {"notes": ["Every transition is moved up by 0.66 eV, which makes the least direct gap 2.37 eV, as in HSE06. That is also its band gap.", "The transition across r²SCAN's least direct gap, at Γ, is allowed: its Kane energy 2|p|²/m is 2.73 eV, as a mean over polarisations (4.1 across c and 0.00 along c). That is summed over the 2 transitions within about 0.03 eV of the lowest.", "Some polarisation reaches 1 per μm at 2.39 eV, and at 3.16 eV all of them do, a spread of 0.76 eV. By axis, it is first reached at 2.39 eV across c and 3.16 eV along c.", "Up to 9 eV, the mean ε₂, smoothed by 0.1 eV, has peaks of 8.8 at 5.0 eV, 7.5 at 5.7 eV and 12 at 7.0 eV.", "The mean index rises by 0.1816 from 656 to 486 nm, for an Abbe number of 9.8, which doesn't count, since the crystal absorbs at or near those wavelengths.", "Sunlight (AM1.5G) offers 8.0 mA/cm² above the band gap of 2.37 eV, of which a film 500 nm thick on a mirror, with no reflection at its front, absorbs 7.0. With only the radiative loss of a perfect absorber with that gap, a film's efficiency would be 13.3%."]}, "run_times": {"this_property": ["Our DFT code, HSE06 single point with band energies (8 atoms, 72 k-points, bands at 2 k-points): 43 s on 16 vCPUs (Intel Xeon).", "Our DFT code, r²SCAN single point with independent-particle optics (8 atoms, 128 k-points, 89 bands, k·p interpolation between the k-points): 71 s on 4 vCPUs (Intel Xeon).", "Our DFT code, r²SCAN single point with independent-particle optics (8 atoms, 128 k-points, 1 k-point for the optics, 23 empty bands): 21 s on 4 vCPUs (Intel Xeon).", "Together these used 18 vCPU-minutes."]}}